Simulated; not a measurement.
{"formula": "La2Rh2In", "space_group": "P4/mbm", "property": "optical response and colour of a metal", "method": {"name": "r²SCAN", "program": "dft", "known_error": "In our tests on 21 metals, its reflectance near 633 nm missed the measured one by 4 percentage points in the median, but by 19 to 28 in copper, TiN and AuAl₂, and in an earlier test by 38 in VN."}, "notes": ["The spectrum is that of independent particles, without local fields or spin–orbit coupling. The free electrons' damping isn't calculated, but taken as 0.1 eV. The transitions between bands are smeared by 0.1 eV, and their lifetimes, which would smooth peaks and dips, are left out.", "A reflectance is a flat surface's at normal incidence, and the colour is that of its mirror reflection in daylight. They and ε are means over polarisations. The film is free-standing and has that mean ε, and the sunlight is AM1.5G. The sphere is far smaller than the wavelength, and a value for a range is a mean over photon energy.", "r²SCAN misplaces the f levels of La, so the transitions from or to them are unreliable.", "The lowest plasmon is taken as the first energy at which ε₁ rises through zero with an ε₂ under 2, or under 5 if that zero is sharp. The strongest peak of energy loss can lie far higher. Over 8 eV ε₁ often grazes zero, so the plasmon can be many eV wide, and another zero could have counted. Its energy hasn't been tested against measurement."], "values": {"unscreened_plasma_energy_of_free_electrons_eV": 2.83, "least_unscreened_plasma_energy_over_polarisations_eV": 2.46, "polarisation_of_plasmon_and_onset": "along c", "lowest_plasmon_eV": 11.46, "interband_onset_eV": null, "reflectance_percent": {"450 nm": 52, "550 nm": 55, "633 nm": 57, "650 nm": 58}, "permittivity_at_633_nm": {"ε1": -2.9, "ε2": 20}, "interband_ε2": {"0.5 eV": 90, "0.75 eV": 54, "1 eV": 42, "1.25 eV": 33, "1.5 eV": 29, "2 eV": 20, "3 eV": 13, "5 eV": 7.2}, "plasmonic_quality_−ε1/ε2_at_633_nm": 0.14, "colour_CIELAB": {"L*": 79, "a*": 0, "b*": 3, "C*": 3}, "sunlight_absorbed_by_an_opaque_piece_percent": 40, "daylight_through_a_10_nm_film_percent": 23, "width_of_hyperbolic_range_eV": 0.0, "absorption_of_a_small_sphere_in_water_um2_per_um3": {"400 to 700 nm": 16, "700 to 1350 nm": 4.3}, "mean_interband_ε2_from_800_to_2500_nm": 47}, "structure": {"cell": {"a": 7.676, "c": 3.97}, "sites": [["La", "4g", 0.1704, 0.6704, 0], ["Rh", "4h", 0.3639, 0.8639, 0.5], ["In", "2b", 0, 0, 0.5]], "relaxed_in": "r²SCAN", "starting_structure": "a calculated one from the Materials Project"}, "ground_state": {"method": "r²SCAN", "program": "dft", "energy_above_hull_meV_per_atom": 37, "magnetic_order": "none"}, "notes_on_the_results": {"notes": ["The free electrons' plasma energy is 2.83 eV (2.5 across c and 3.5 along c). The plasmon is given for light polarised along c, where the crystal conducts best. That polarisation's ε₁ first rises through zero at 0.84 eV, but with an ε₂ of 37 that is too damped to count as a plasmon. The lowest zero that is sharp, or has little loss, is the plasmon at 11.46 eV.", "For light polarised along c, the ε₂ of the transitions between bands is already over 1 at 0.3 eV, the lowest energy that is looked at, so no onset is given. A clear window, in which it stays under 1 just above the plasmon, is looked for only where the plasmon lies under 5 eV.", "The absorption of a small sphere of it in water has no strong, clear peak between 0.5 and 5 eV, but rises to 73 μm² per μm³ by 5 eV. The sphere's plasmon needs ε₁ near −3.5 and a small ε₂.", "From 0.84 eV to 1.68 eV, ε₁ is negative for one polarisation and positive for another, and that is the widest of several such stretches. But to count as hyperbolic it has to be larger in size than ε₂ in both, and no such range is 0.05 eV wide. Within that stretch it comes nearest at 1.44 eV, where ε is −9.2 + 28i across c and 14 + 33i along c."]}, "run_times": {"this_property": ["r²SCAN single point with independent-particle optics (10 atoms, 252 k-points, 134 empty bands): 38 min on 4 vCPUs (AMD EPYC)."]}}